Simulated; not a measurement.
{"material": "amorphous B₆₈H₃₂ at 1.469 g/cm³", "family": "covalent amorphous films", "design": {"base": "B", "second": "H", "second_percent": 32, "third": null, "third_percent": 0, "fourth": null, "fourth_percent": 0, "packing": 72}, "nominal_atomic_percent": {"B": 68.0, "H": 32.0}, "method": "One cell of this glass, which learned potentials quenched from the melt and DFT then relaxed. One cell's values scatter about the glass's. Springs hindered gas molecules from forming while it was hot, and where there is Si they also hinder any O from bonding to C or H. The density is an input. So fast a quench leaves far more dangling bonds than a real film has, and the composition may really crystallise or unmix. VASP then calculated the cells in r²SCAN+rVV10 at one k-point, without spin. A cell counts as relaxed if no force is over 0.15 eV/Å. A learned potential proposes how the ions follow a strain or a field, and directions in which it slides are pinned. That can leave one cell's modulus a fifth too high. The moduli are Voigt's averages, an upper bound. Neighbours are counted within 0.4 Å of the sum of their covalent radii but not across four-membered rings, and their means are over the atoms other than hydrogen. The mean bond length averages each kind of bond's median, and leaves out bonds to hydrogen. The formation energy is from the elements' crystals and molecules, whose runs had their own cutoff and k-meshes, with no correction. The electrons' responses are plain r²SCAN's. The spectrum is of independent electrons on a finer mesh, with the empty bands raised by HSE06's shift. The index is at 633 nm, from ε∞ in a finite field, with that spectrum's dispersion. A defect's absorption can pull a cell's index below √ε∞.", "check_against_measurements": {"summary": "Against measurements on deposited films, at their measured densities, this method's mean error, and its root-mean-square error in a change, were: Young's modulus 15% high and 31% (9 cases, and 4 with no value); index 31% high and 76% (10 cases, and 7 with no value); dielectric constant κ 4% low and 23% (13 cases, and 1 with no value). Over amorphous materials of all sorts, they were 1% high and 2% for 50 bond lengths, and 1% high and 13% for 53 coordination numbers. The index did no better than predicting no change. No formation energy or thermal conductivity was compared.", "properties": {"Young's modulus": {"bar": "missed, with an error in a change of 31%, against a bar of 22% and 143% for predicting no change", "least_change_taken_as_resolved": "37%"}, "dielectric constant κ": {"bar": "missed, with an error in a change of 23%, against a bar of 15% and 40% for predicting no change", "least_change_taken_as_resolved": "27%"}, "mean bond length": {"bar": "missed, with an error in a change of 2.7% among films, against a bar of 2% and 22% for predicting no change", "least_change_taken_as_resolved": "4%"}, "mean coordination number": {"bar": "missed, with an error in a change of 13% (15% among films), against a bar of 10% and 69% for predicting no change", "least_change_taken_as_resolved": "17%"}}, "failed": {"refractive index": "an error in a change of 76%, against a bar of 3.5% and 18% for predicting no change"}}, "atoms_in_the_cell": {"B": 87, "H": 41}, "density_g_per_cm3": 1.469, "youngs_modulus_gpa": 69.936, "mean_coordination": 6.08, "mean_bond_length_angstrom": 1.789, "formation_energy_ev_per_atom": 0.086, "pressure_gpa": -0.171, "bulk_modulus_gpa": 36.003, "shear_modulus_gpa": 29.728, "hse06_gap_between_levels_at_gamma_ev": 0.776, "failures": ["It gave no response to a field. Its ε∞ was very uneven or far too large, as a level in the gap can make it, and is left out."], "structure_from_the_learned_potential": {"cubic_cell_side_angstrom": 10.353, "positions_angstrom": {"B": [[5.82, 8.718, 9.879], [9.754, 7.899, 7.032], [4.509, 7.519, 9.542], [2.113, 1.156, 6.537], [8.573, 4.135, 9.902], [0.156, 9.345, 6.435], [6.493, 4.452, 3.298], [0.505, 3.0, 8.391], [9.338, 7.573, 8.691], [0.53, 1.942, 7.062], [9.445, 0.108, 5.184], [4.682, 10.224, 10.083], [5.684, 4.911, 0.519], [6.396, 2.612, 9.184], [7.79, 6.778, 8.745], [0.152, 0.721, 3.834], [1.376, 3.209, 0.792], [9.751, 0.42, 7.038], [5.932, 7.295, 2.653], [9.392, 2.676, 9.348], [0.687, 4.797, 1.067], [6.772, 1.502, 7.963], [8.086, 5.42, 5.987], [7.082, 4.195, 8.708], [0.649, 2.363, 4.213], [9.099, 1.644, 6.163], [5.512, 9.381, 6.794], [7.064, 4.73, 1.639], [1.948, 3.063, 9.486], [5.608, 1.137, 9.343], [4.588, 7.922, 6.573], [9.876, 3.374, 0.733], [4.211, 4.599, 1.179], [7.235, 9.207, 0.475], [6.21, 7.767, 6.103], [3.941, 7.151, 7.952], [7.662, 7.489, 1.788], [1.999, 4.59, 10.318], [10.118, 6.035, 6.43], [5.5, 0.974, 0.775], [8.046, 8.034, 7.554], [5.78, 9.883, 8.497], [0.517, 2.225, 10.037], [5.482, 5.476, 2.186], [8.36, 5.924, 1.528], [8.114, 0.732, 7.403], [1.795, 0.905, 4.707], [7.048, 0.362, 1.361], [9.474, 4.326, 6.45], [9.358, 1.866, 4.471], [4.959, 8.622, 2.284], [10.18, 2.953, 5.668], [7.529, 8.015, 3.385], [6.505, 7.159, 4.482], [1.016, 0.17, 7.481], [7.303, 9.249, 9.098], [6.629, 6.335, 1.109], [8.692, 7.048, 6.069], [1.781, 9.885, 6.033], [1.587, 4.529, 8.588], [8.262, 5.168, 3.19], [7.184, 9.594, 7.4], [5.381, 6.336, 7.055], [9.128, 4.011, 8.262], [5.626, 9.597, 1.107], [9.512, 5.287, 0.46], [7.084, 5.456, 4.526], [7.911, 3.837, 7.012], [4.883, 5.984, 8.801], [8.165, 0.177, 10.263], [1.53, 2.527, 5.683], [0.691, 5.76, 9.797], [8.184, 6.743, 4.447], [6.106, 6.715, 9.852], [9.252, 5.634, 9.151], [4.257, 8.854, 8.023], [8.894, 6.911, 2.866], [8.182, 1.494, 9.079], [7.225, 6.565, 7.091], [7.032, 1.636, 0.148], [6.403, 3.138, 7.429], [6.528, 5.743, 8.442], [7.357, 2.119, 6.422], [6.966, 3.659, 0.106], [0.061, 5.11, 7.938], [0.658, 9.691, 4.738], [5.479, 5.84, 3.876]], "H": [[2.816, 6.828, 7.79], [2.4, 4.845, 7.792], [8.431, 9.882, 4.988], [10.037, 7.211, 2.797], [0.04, 0.417, 2.688], [0.568, 1.057, 10.227], [3.271, 9.471, 8.167], [1.115, 6.869, 9.809], [3.716, 7.554, 0.085], [4.83, 1.752, 1.369], [7.658, 9.17, 3.562], [6.8, 1.983, 5.387], [0.559, 6.081, 5.54], [4.311, 4.963, 8.936], [5.083, 5.451, 6.332], [6.266, 3.303, 3.496], [3.945, 8.861, 2.837], [2.316, 3.417, 5.799], [0.88, 5.276, 2.138], [0.944, 3.096, 3.339], [0.772, 8.756, 4.011], [3.509, 10.114, 10.082], [3.14, 5.143, 0.456], [8.425, 2.183, 3.812], [9.116, 4.375, 3.412], [3.916, 7.837, 5.6], [4.411, 5.745, 4.384], [8.1, 8.393, 0.965], [1.887, 2.658, 1.699], [2.774, 0.84, 4.024], [9.319, 0.078, 0.172], [2.905, 2.44, 9.164], [3.874, 3.599, 1.701], [5.162, 10.237, 6.046], [7.49, 0.531, 2.444], [9.3, 2.903, 1.663], [2.68, 9.128, 6.017], [1.321, 10.243, 8.595], [3.174, 1.407, 7.017], [9.747, 8.171, 9.626], [5.338, 3.475, 7.029]]}}, "structure_relaxed_by_dft": {"cubic_cell_side_angstrom": 10.353, "positions_angstrom": {"B": [[5.82, 8.596, 9.936], [9.542, 7.934, 6.654], [4.433, 7.452, 9.524], [2.013, 1.173, 6.427], [8.587, 4.109, 9.946], [10.289, 9.447, 6.165], [6.378, 4.429, 3.235], [0.543, 2.952, 8.457], [9.575, 7.282, 8.315], [0.483, 1.99, 7.055], [9.271, 0.304, 5.037], [4.746, 10.096, 10.062], [5.697, 5.135, 0.47], [6.565, 2.55, 9.338], [7.79, 6.802, 8.726], [10.336, 0.962, 3.736], [1.39, 3.111, 0.883], [9.624, 0.521, 6.876], [5.969, 7.316, 2.691], [9.411, 2.64, 9.388], [0.694, 4.723, 1.158], [6.723, 1.569, 8.023], [7.745, 5.16, 5.992], [7.253, 4.261, 8.747], [0.526, 2.57, 4.224], [8.912, 1.856, 6.193], [5.477, 9.304, 6.787], [7.067, 4.722, 1.622], [1.977, 2.986, 9.581], [5.677, 0.974, 9.29], [4.553, 7.836, 6.534], [9.863, 3.31, 0.777], [4.22, 4.578, 1.117], [7.293, 9.088, 0.456], [6.208, 7.731, 6.106], [3.895, 7.085, 7.94], [7.683, 7.504, 1.784], [2.032, 4.473, 0.073], [0.047, 6.338, 6.825], [5.556, 0.905, 0.714], [8.037, 8.019, 7.603], [5.734, 9.69, 8.529], [0.51, 2.158, 10.106], [5.507, 5.55, 2.157], [8.379, 5.916, 1.53], [8.0, 0.752, 7.362], [1.663, 1.023, 4.6], [7.122, 0.245, 1.33], [9.474, 4.677, 6.379], [9.233, 2.081, 4.479], [4.968, 8.601, 2.297], [10.112, 3.154, 5.715], [7.601, 7.959, 3.404], [6.532, 7.147, 4.493], [0.862, 0.164, 7.325], [7.29, 8.97, 9.041], [6.674, 6.368, 1.093], [8.884, 6.426, 5.931], [1.62, 9.923, 5.844], [1.609, 4.484, 8.689], [8.191, 5.145, 3.165], [7.142, 9.553, 7.367], [5.365, 6.295, 7.036], [9.134, 4.032, 8.331], [5.67, 9.531, 1.101], [9.536, 5.229, 0.535], [6.969, 5.365, 4.528], [8.001, 3.775, 7.031], [4.883, 5.922, 8.797], [8.238, 0.042, 10.198], [1.46, 2.599, 5.667], [0.749, 5.67, 9.929], [8.177, 6.607, 4.373], [6.072, 6.715, 9.823], [9.22, 5.601, 9.236], [4.193, 8.769, 7.984], [8.919, 6.861, 2.86], [8.195, 1.463, 9.082], [7.209, 6.542, 7.027], [7.138, 1.424, 0.118], [6.422, 3.206, 7.576], [6.52, 5.733, 8.387], [7.219, 2.168, 6.48], [6.897, 3.799, 0.124], [0.12, 5.199, 8.138], [0.513, 9.882, 4.506], [5.432, 5.878, 3.834]], "H": [[2.763, 6.761, 7.823], [2.459, 4.785, 7.922], [8.218, 10.166, 4.827], [10.072, 7.138, 2.793], [10.178, 0.782, 2.568], [0.554, 0.989, 10.293], [3.228, 9.437, 8.076], [1.153, 6.782, 9.994], [3.659, 7.476, 0.08], [4.96, 1.721, 1.331], [7.783, 9.103, 3.585], [6.577, 2.037, 5.488], [1.058, 6.502, 6.208], [4.327, 4.877, 8.936], [5.057, 5.393, 6.335], [6.072, 3.291, 3.404], [3.9, 8.808, 2.794], [2.277, 3.46, 5.777], [0.902, 5.222, 2.218], [0.768, 3.38, 3.4], [0.618, 8.98, 3.74], [3.567, 10.052, 10.051], [3.158, 5.142, 0.497], [8.3, 2.436, 3.845], [9.027, 4.331, 3.352], [3.845, 7.782, 5.584], [4.346, 5.819, 4.311], [8.229, 8.327, 0.921], [1.929, 2.56, 1.779], [2.617, 0.998, 3.885], [9.39, 10.213, 0.072], [2.962, 2.379, 9.279], [3.988, 3.552, 1.643], [5.097, 10.207, 6.103], [7.519, 0.443, 2.427], [9.265, 2.844, 1.692], [2.482, 9.12, 5.853], [1.128, 10.17, 8.43], [3.089, 1.311, 6.921], [10.135, 7.951, 9.118], [5.328, 3.547, 7.285]]}}, "run_times": ["melt and quenches on learned NEPs in LAMMPS, and an anneal on PET-MAD-S 1.6, 6 runs (128 atoms): 4,675 to 6,963 s each on 4 vCPUs (AMD EPYC).", "r²SCAN+rVV10 relaxation in VASP, 5 runs (128 atoms): 618 to 1,333 s each on 16 vCPUs (AMD EPYC, Intel Xeon).", "r²SCAN response to a field in VASP, 3 runs (128 atoms): 707 to 1,376 s each on 16 vCPUs (AMD EPYC).", "r²SCAN+rVV10 force constants in VASP, 3 runs (128 atoms): 551 to 590 s each on 16 vCPUs (AMD EPYC, Intel Xeon).", "r²SCAN+rVV10 elastic constants in VASP, 5 runs (128 atoms): 663 to 1,547 s each on 16 vCPUs (AMD EPYC, Intel Xeon).", "HSE06 levels in VASP, 3 runs (128 atoms): 53 to 78 s each on 16 vCPUs (AMD EPYC).", "r²SCAN optical spectrum in VASP, 3 runs (128 atoms): 180 to 259 s each on 16 vCPUs (AMD EPYC, Intel Xeon)."]}